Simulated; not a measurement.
{"formula": "Fr2YbCl4", "space_group": "I4/mmm", "property": "relaxed structure and formation energy", "method": {"name": "r²SCAN+rVV10", "program": "our DFT code", "known_error": "On compounds with a large volume per atom in our tests, it missed measured formation enthalpies by 0.06 eV per atom and volumes by 1.7% on average."}, "notes": ["A learned potential took the relaxation's first steps, and DFT finished it. No distortion of lower symmetry was looked for, except any that an order of spins or orbitals brings, so the crystal may be unstable against one.", "The hull is built from a list of measured and predicted phases of these elements, in the same method. Most of those were relaxed by a learned potential and then loosely by DFT, which in a few left the potential's cell as it was.", "A label such as Cl1 counts that element's sites, in the structure's order.", "The formation energy is relative to bcc Fr (a calculated form, as the solid has never been made), fcc Yb and Cl₂ molecules.", "Our list of phases has no other structure of this formula, so none was compared.", "Nearly all the compounds of Fr from which the hull is built are copies of like elements' compounds, so a missing competing phase is likelier than usual.", "r²SCAN binds trivalent Yb too weakly, by about 0.6 eV for each Yb atom beyond its usual error, and divalent YbCl₂ by 0.4, in our tests against measurement.", "Francium has no stable isotope, so this crystal is radioactive.", "With spin–orbit coupling a gap in r²SCAN+rVV10 is usually too narrow, so it needn't be nearer the real one than the gap without."], "caution": "Some of these results are doubtful; see the notes after them.", "structure": {"cell": {"a": 5.35, "c": 17.465}, "sites": [["Fr", "4e", 0, 0, 0.3559], ["Yb", "2a", 0, 0, 0], ["Cl", "4c", 0, 0.5, 0], ["Cl", "4e", 0, 0, 0.1557]], "relaxed_in": "r²SCAN+rVV10", "before_relaxation": {"source": "a guess, made by putting other elements into another crystal's structure, with its cell estimated from like compounds, by learned potentials and a fit to DFT's volumes", "space_group": "I4/mmm", "cell": {"a": 5.443, "c": 17.576}, "sites": [["Fr", "4e", 0, 0, 0.3574], ["Yb", "2a", 0, 0, 0], ["Cl", "4c", 0, 0.5, 0], ["Cl", "4e", 0, 0, 0.1577]]}}, "values": {"formation_energy_eV_per_atom": -2.496, "energy_above_hull_meV_per_atom": 7, "band_gap_eV": 0.34, "gap_is_direct": true, "least_direct_gap_eV": 0.34, "density_g_per_cm3": 5.06, "volume_Å3_per_atom": 35.71, "magnetic_order": "none", "formation_energy_with_spin_orbit_eV_per_atom": -2.479, "band_gap_with_spin_orbit_eV": 0.0, "states_at_fermi_level_with_spin_orbit_per_eV_per_atom": null, "dimensions_of_bonding": 3, "is_polar": false, "nearest_neighbours_Å": {"Yb–Cl": 2.67, "Fr–Cl": 3.5}, "neighbours": {"Fr": "9 Cl (1 at 3.50, 4 at 3.67 and 4 at 3.79 Å)", "Yb": "6 Cl (4 at 2.67 and 2 at 2.72 Å) [YbCl₆ octahedron]", "Cl1": "2 Yb at 2.67 Å (180° apart) and 4 Fr at 3.67 Å", "Cl2": "1 Yb at 2.72 Å and 5 Fr (1 at 3.50 and 4 at 3.79 Å)"}, "lowest_mixture_of_other_formulas": [{"formula": "FrYbCl3", "space_group": "Pm-3m", "share_of_atoms": 0.714, "formation_energy_eV_per_atom": -2.598, "structure_is_by_analogy": true}, {"formula": "FrCl", "space_group": "Pm-3m", "share_of_atoms": 0.286, "formation_energy_eV_per_atom": -2.266, "structure_is_by_analogy": true}], "energy_above_that_mixture_meV_per_atom": 7}, "notes_on_the_results": {"notes": ["The values with spin–orbit coupling rest on a further run, with no atom moved. All the others leave it out. In our tests on six compounds, our DFT code and VASP differed by 0.01 eV per atom on average in the coupling's effect on the formation energy. The states vary steeply with energy near the Fermi level, so their average can be far from the density at that level itself.", "With a gap as narrow as this crystal's, r²SCAN+rVV10 can put the wrong valley lowest, as it does in Ge.", "Through its 6 Cl, Yb shares corners with 4 Yb (Yb–Cl–Yb 180°). That count leaves out Fr.", "The relaxed crystal is itself among the listed phases, one built by analogy with a form of Cs₂YbCl₄.", "No moments survive from a start with parallel spins.", "The band gap is direct, at Γ. r²SCAN puts ytterbium's filled 4f states too high, so the real gap may be much wider than r²SCAN's.", "With spin–orbit coupling it has no gap, as the valence and conduction bands touch."]}, "run_times": {"relaxation_and_ground_state": ["The learned potential PET-MAD, first guess at the structure, which DFT may not use (7 atoms): 10 s on 4 vCPUs (AMD EPYC).", "Our DFT code, r²SCAN+rVV10 single point, 5 runs (7 atoms): from 11 s (75 k-points, light settings) to 68 s (256 k-points) on 4 vCPUs, summing to 4.0 min.", "Our DFT code, r²SCAN+rVV10 relaxation (7 atoms, 64 k-points, 7 steps): 2.9 min on 4 vCPUs (Intel Xeon).", "Our DFT code, r²SCAN+rVV10 relaxation (7 atoms, 147 k-points, 2 steps): 10 s on 16 vCPUs (AMD EPYC).", "Our DFT code, r²SCAN+rVV10 single point with band energies, 2 runs (7 atoms, 100 k-points): 68 s (bands at 3 k-points) and 91 s (bands at 60 k-points) on 4 vCPUs (Intel Xeon).", "Our DFT code, r²SCAN+rVV10+SOC single point with band energies (7 atoms, 75 k-points, bands at 7 k-points): 25 s on 16 vCPUs (AMD EPYC).", "Our DFT code, r²SCAN+rVV10+SOC single point with density of states (7 atoms, 72 k-points, 576-point k-mesh for the density of states): 70 s on 16 vCPUs (Intel Xeon).", "Together these used 66 vCPU-minutes."]}}